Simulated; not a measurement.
{"formula": "MnPt14Cu", "space_group": "P4/mmm", "property": "magnetic ground state among collinear orders", "method": {"name": "r²SCAN", "program": "dft", "known_error": "On metals of V to Ni other than oxides and halides in our tests, it told rightly whether a magnet has a net moment or is an antiferromagnet in 82 of 96, made strong magnets' net moments 14% too large on average, and gave moments to 13 of 22 that have no magnetic order. Its competing phases and elements may have used any of our builds. Put on one zero, their energies agreed within 0.13 meV per atom in nine of ten, but about one magnetic run in fifty ended in another state."}, "notes": ["The moments are spins alone, and a site's is that within a sphere whose radius is about 0.4 of its atom's shortest bond.", "The values with spin–orbit coupling rest on a further run, with no atom moved and the spins started along c. All the others leave it out.", "Plain r²SCAN's moments in the antiferromagnetic metals that we tested were about right where the measured ones are large, but 1 to 2 μB too high where those are about 2 μB or less. Plain r²SCAN also gives moments, small or large, to many metals that have no magnetic order."], "caution": "Some of these results are doubtful; see the notes after them.", "structure": {"cell": {"a": 5.525, "c": 7.858}, "sites": [["Mn", "1a", 0, 0, 0], ["Pt", "1b", 0, 0, 0.5], ["Pt", "1d", 0.5, 0.5, 0.5], ["Pt", "2e", 0, 0.5, 0.5], ["Pt", "2f", 0, 0.5, 0], ["Pt", "8r", 0.2505, 0.2505, 0.2432], ["Cu", "1c", 0.5, 0.5, 0]], "relaxed_in": "r²SCAN", "starting_structure": "a calculated one from the Alexandria database"}, "values": {"magnetic_order": "antiferromagnetic", "kind_of_order_is_decided_in_this_method": true, "net_moment_μB_per_formula_unit": 0.0, "site_moments_μB": {"Mn": [4.03, -4.03]}, "with_spin_orbit": {"sizes_of_spin_moments_μB": {"Mn": 4.02}}, "without_it_on_the_same_k_points": {"sizes_of_spin_moments_μB": {"Mn": 4.03}}, "list_of_orders": [{"order": "the ground state's order (spins opposed in all of the Mn–Mn pairs at 5.52 Å and none at 7.88 Å)", "energy_meV_per_magnetic_atom": -13.7}, {"order": "spins opposed in half of the Mn–Mn pairs at 5.52 Å and all at 7.88 Å", "energy_meV_per_magnetic_atom": -1.2}, {"order": "parallel spins", "energy_meV_per_magnetic_atom": 0}, {"order": "spins opposed in half of the Mn–Mn pairs at 5.52 Å and none at 7.88 Å", "energy_meV_per_magnetic_atom": 6.0}]}, "ground_state": {"method": "r²SCAN", "program": "dft", "energy_above_hull_meV_per_atom": 17}, "notes_on_the_results": {"notes": ["By their coarse meshes of k-points, the list's energies can be several meV off.", "Spins are opposed in all of the Mn–Mn pairs at 5.52 Å and in none at 7.81 Å. The spins form alternating (110) layers, 3.9 Å apart.", "This is the lowest state found from six collinear starts. The list's distances and energies, per Mn, are from rougher runs with fewer k-points, on the structure relaxed from parallel spins. With the two compared states relaxed and with the full k-points, this state lies 15.2 meV per Mn below parallel spins. The list leaves out further states, from +7.6 up."]}}